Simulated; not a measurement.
{"formula": "CrSn2", "space_group": "Fddd", "property": "altermagnetism and spin splitting", "method": {"name": "r²SCAN", "program": "dft", "known_error": "Its classing of a given order agreed with a second analysis for all 137 antiferromagnets in our tests, so it is as sure as the calculated order and structure."}, "notes": ["In the calculated order, spins are opposed in half of the Cr–Cr pairs at 2.83 Å. The real crystal's pattern can be another.", "The values leave out spin–orbit coupling.", "The remaining notes are on the crystal's structure and ground state.", "A real form can lie above another if it is made at high pressure or temperature. DFT can also misrank two forms, as r²SCAN puts rutile above anatase, and hcp Co above bcc.", "r²SCAN puts the magnetic metals Cr, Fe and Co too low in energy beside many of their compounds, so one that has been made can seem unstable, most of all where that element is among its competing phases. r²SCAN puts grey tin, the reference for Sn, about 0.1 eV per atom too far below white tin, the metal (against the real difference in Mehl et al., arXiv:2010.07168). So a metal's formation energy can be about 0.1 eV too high for each Sn atom, as our fit to measured intermetallics also finds, with a wide scatter. That changes its energy above the hull only where elemental Sn is a competing phase.", "r²SCAN can give a metal moments that are too large, or that the real one lacks, and can choose the wrong order.", "r²SCAN's large moments on Cr made several metals' volumes over 5% too large in our tests."], "caution": "The crystal's structure or ground state is in some doubt; see the notes after the results.", "structure": {"origin_choice": 2, "cell": {"a": 5.62, "b": 9.803, "c": 18.782}, "sites": [["Cr", "16g", 0.125, 0.125, 0.2527], ["Sn", "16f", 0.125, 0.2907, 0.125], ["Sn", "16g", 0.125, 0.125, 0.5418]], "relaxed_in": "r²SCAN", "starting_structure": "a measured one from the Crystallography Open Database"}, "values": {"is_altermagnet": false, "largest_spin_moment_within_a_sphere_μB": 3.29, "best_other_order_less_best_altermagnet_meV_per_magnetic_atom": -17}, "ground_state": {"method": "r²SCAN", "program": "dft", "energy_above_hull_meV_per_atom": 119, "magnetic_order": "antiferromagnetic"}, "notes_on_the_results": {"notes": ["It isn't an altermagnet, since a translation takes one spin's atoms to the other's, which makes the two spins' bands the same at every k-point. Of the orders that were searched, the best altermagnet lies 17 meV per Cr higher. That compares the best order of each sort on the structure and k-points of the search's rougher runs, and so leaves out what each gains by relaxing.", "The remaining notes are on the crystal's structure and ground state.", "Its volume ends 10% larger than in the measured structure from which it began, which is beyond the usual error.", "Another structure of this formula, one built by analogy in space group I4/mcm, lies 41 meV per atom below the crystal.", "In its magnetic order, a distortion strains the crystal by up to 0.9% and shifts atoms by up to 0.09 Å, which is averaged out in the structure that is given."]}}